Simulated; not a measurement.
{"formula": "PuFe2GeC", "space_group": "Cmcm", "property": "plasma frequency and Fermi velocity", "method": {"name": "r²SCAN", "program": "The DFT code and BoltzTraP2 26.3.1", "known_error": "In our tests on 28 metals, its plasma frequencies missed the measured ones by 13% in the median and were mostly too high, most of all in the magnets Fe and FeSn, at 1.7 and 2.6 times the measured."}, "notes": ["BoltzTraP2 interpolated the bands from 6084 irreducible k-points. The sums over the Fermi surface are at 300 K, without spin–orbit coupling. The plasma frequency is Drude's, unscreened. All electrons are taken to have one mean free path λ, which isn't calculated. Correlations that make electrons heavier are left out.", "In reality an actinide's 5f bands are much changed by spin–orbit coupling and by correlation, which are left out, so these figures are only a rough guide wherever those bands reach the Fermi level.", "These are the figures of the magnetic order that is given, and can change much with that order.", "The remaining notes are on the crystal's structure and ground state.", "r²SCAN puts the magnetic metals Cr, Fe and Co too low in energy beside many of their compounds, so one that has been made can seem unstable, most of all where that element is among its competing phases.", "A partly filled 5f shell has several states in r²SCAN, and a calculation can end in one that is up to 0.1 eV per atom above the lowest, with another gap and another ranking of the magnetic orders. In our tests, r²SCAN's volumes for metals with moments on plutonium ran from 6% too small to 10% too large.", "The ground state's moments on plutonium are the spins alone, without the orbital moments that spin–orbit coupling brings. The real moments on plutonium, and their order, may be quite different, and in many such metals they vanish.", "DFT can miss strong correlation in the 5f bands of plutonium, so the real states at the Fermi level may be quite different.", "r²SCAN can give a metal moments that are too large, or that the real one lacks, and can choose the wrong order."], "structure": {"cell": {"a": 3.631, "b": 10.919, "c": 7.257}, "sites": [["Pu", "4c", 0, 0.4603, 0.25], ["Fe", "8f", 0, 0.1662, 0.0528], ["Ge", "4c", 0, 0.7351, 0.25], ["C", "4a", 0, 0, 0]], "relaxed_in": "r²SCAN", "starting_structure": "a calculated one from the Alexandria database"}, "values": {"plasma_frequency_eV": 1.63, "rms_fermi_velocity_1e5_m_per_s": 1.24, "resistivity_times_mean_free_path_1e-16_ohm_m2": 26.3, "lowest_plasma_frequency_eV": 0.8, "highest_plasma_frequency_eV": 2.03, "resistivity_times_mean_free_path_along_best_axis_1e-16_ohm_m2": 19.1, "resistivity_times_mean_free_path_along_worst_axis_1e-16_ohm_m2": 78.6}, "ground_state": {"method": "r²SCAN", "program": "dft", "energy_above_hull_meV_per_atom": 49, "magnetic_order": "antiferromagnetic"}, "notes_on_the_results": {"notes": ["The plasma frequency is 2.03 eV along a, 1.81 along c and 0.80 along b, with a root mean square of 1.63. On their own k-mesh, these sums have 0.96 states per eV and atom at the Fermi level.", "The resistivity times λ is 19.1 × 10⁻¹⁶ Ω m² along a, 20.3 along c and 78.6 along b, with a harmonic mean of 26.3."]}, "run_times": {"this_property": ["r²SCAN single point with band energies, 35 runs (20 atoms, 300 k-points, spin-polarised): from 1.8 min (bands at 140 k-points) to 3.3 min (bands at 285 k-points) on 16 vCPUs (AMD EPYC), summing to 90 min.", "BoltzTraP2, band interpolation and Boltzmann transport, 5 runs (20 atoms, 24 bands): from 5 s (60 irreducible k-points) to 33 s (2,232 irreducible k-points) on 4 vCPUs (Intel Xeon), summing to 58 s.", "BoltzTraP2, band interpolation and Boltzmann transport (20 atoms, 24 bands, 6,084 irreducible k-points): 2.2 min on 32 vCPUs (Intel Xeon).", "Together these used 25 vCPU-hours."]}}